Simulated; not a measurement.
{"formula": "NiPt6Si2", "space_group": "C2/m", "property": "orbital make-up of the electronic states", "method": {"name": "r²SCAN, with Löwdin's projections of the states", "program": "our DFT code", "known_error": "In our tests on 61 crystals, our DFT code and VASP agreed within 0.05 eV on a centre and 1 point on a share nine times in ten, but another choice of orbitals often changes a share by 10 to 60% of itself, and typically moves a centre by 0.1 eV, or by 0.3 for an early metal's d and 0.7 for a metal's p."}, "notes": ["Our DFT code projects the states on free atoms' orbitals, made orthogonal by Löwdin's method, and our own script averages over energy, so counts and shares are approximate.", "A shell's centre is the mean energy of the middle 80% of its filled states, over all its element's atoms, and its marks are the means around their 10% and 90% points. Its count includes its share of the bonds, so a formally empty shell has one too.", "Energies are from the Fermi level, and states are counted down to −12 eV, or −17 for Si 3p. A shell may have gaps between its marks, so its centre is a mean and needn't be a level. Weight in a distant band can pull a mark far out, and the centre too.", "Densities of states are of both spins, and are converged to about 5%, except beside narrow peaks and in dips. Those at the Fermi level are averaged over about 0.1 eV, so beside a steep edge they take in its tail.", "The rest of the states lies in shells that aren't named, such as most elements' outer s, or in no orbital, as between the atoms. Most metals' empty p shells aren't projected on, so their neighbours' counts and shares take in part of that weight.", "These states are calculated without spin–orbit coupling, which would split Pt 5d."], "structure": {"cell": {"a": 11.124, "b": 3.752, "c": 7.957, "beta": 129.52}, "sites": [["Ni", "2a", 0, 0, 0], ["Pt", "4i", 0.001, 0, 0.3286], ["Pt", "4i", 0.2995, 0, 0.3556], ["Pt", "4i", 0.3344, 0, 0.9883], ["Si", "4i", 0.3815, 0, 0.7259]], "relaxed_in": "r²SCAN", "starting_structure": "a calculated one from the Alexandria database"}, "values": {"filled_shells": {"Ni 3d": {"electrons_per_atom": 8.9, "centre_eV": -1.8, "lower_mark_eV": -4.6, "upper_mark_eV": -0.6}, "Pt 5d": {"electrons_per_atom": 9.0, "centre_eV": -3.7, "lower_mark_eV": -6.3, "upper_mark_eV": -1.2}, "Si 3p": {"electrons_per_atom": 2.7, "centre_eV": -5.77, "lower_mark_eV": -8.1, "upper_mark_eV": -2.0}}, "states_at_the_fermi_level_per_eV_per_atom": 0.46, "mean_states_per_eV_per_atom_in_ranges_from_the_fermi_level": {"−1.5 to 0 eV": 0.98, "−0.3 to 0 eV": 0.52, "0 to 0.3 eV": 0.38, "0 to 1.5 eV": 0.36}, "shares_at_the_fermi_level_percent": {"Pt 5d": 59, "Ni 3d": 20, "Si 3p": 7, "the rest": 14}, "states_at_the_fermi_level_per_eV_per_atom_of_its_element": {"Ni 3d": 0.83, "Pt 5d": 0.41, "Si 3p": 0.14}}, "ground_state": {"method": "r²SCAN", "program": "our DFT code", "energy_above_hull_meV_per_atom": 95, "magnetic_order": "none"}, "notes_on_the_results": {"notes": ["Within 1.5 eV of the Fermi level the density of states, per eV and atom and averaged over about 0.1 eV, is highest (1.80) at the lower end of that range. Within 1.5 eV of the Fermi level it is lowest (0.25) at +0.55 eV."]}, "run_times": {"this_property": ["Our DFT code, r²SCAN single point with density of states (9 atoms, 10×10×10 k-mesh, 19×19×19 k-mesh for the density of states): 93 s on 16 vCPUs (AMD EPYC)."]}}